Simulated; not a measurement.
{"formula": "Hf3Zr3MnSn2", "space_group": "P-62m", "property": "Bader charges", "method": {"name": "r²SCAN, with Bader's analysis of the density", "program": "our DFT code", "known_error": "In our tests on over 100 crystals, our DFT code's and VASP's mean charges of an element differed by 0.01 e in the median, and by about 0.3 e at most, in perchlorates, where our DFT code's match a calculation with all the electrons."}, "notes": ["A Bader charge is not an oxidation state: in a salt it's usually smaller, and in an alloy it also counts how the atoms share the space.", "Our own script averages the atoms' charges, and gives any maximum of the density on a bond between two like atoms of a non-metal or metalloid to those atoms.", "Electrons between the atoms, as in an electride, count as an atom's unless the density has a maximum there.", "The values leave out spin–orbit coupling.", "The remaining notes are on the crystal's structure and ground state.", "r²SCAN can give a metal moments that are too large, or that the real one lacks, and can choose the wrong order."], "caution": "The crystal's structure or ground state is in some doubt; see the notes after the results.", "values": {"mean_charges_e": {"Hf": 0.85, "Zr": 0.95, "Mn": -1.91, "Sn": -1.74}, "mean_basin_volumes_Å3": {"Hf": 19.3, "Zr": 17.6, "Mn": 22.0, "Sn": 29.9}}, "structure": {"cell": {"a": 7.899, "c": 3.565}, "sites": [["Hf", "3f", 0.3894, 0, 0], ["Zr", "3g", 0.7533, 0, 0.5], ["Mn", "1a", 0, 0, 0], ["Sn", "2d", "1/3", "2/3", 0.5]], "relaxed_in": "r²SCAN", "starting_structure": "a calculated one from the Open Quantum Materials Database"}, "ground_state": {"method": "r²SCAN", "program": "our DFT code", "energy_above_hull_meV_per_atom": 95, "magnetic_order": "antiferromagnetic"}, "notes_on_the_results": {"notes": ["The remaining notes are on the crystal's structure and ground state.", "In its magnetic order, a distortion shifts atoms by up to 0.02 Å, which is averaged out in the structure that is given."]}, "run_times": {"this_property": ["Our DFT code, r²SCAN single point with Bader charges (18 atoms, 336 k-points, spin-polarised): 4.4 min on 16 vCPUs (Intel Xeon)."]}}